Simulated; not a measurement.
{"formula": "Pt3Sb2S2", "space_group": "I2_13", "property": "Mössbauer parameters", "of": {"nucleus": "121Sb"}, "method": {"name": "r²SCAN", "program": "dft", "known_error": "In our tests its isomer shifts missed 16 measured ones by 0.5 mm/s on average, and its quadrupole couplings missed 83 measured ones of various elements, three of them Sb's, by 10% in the median."}, "notes": ["The parameters are for atoms at rest. Velocities are for the γ ray of 37.13 keV. The coupling is eQVzz, for the ground level's tabulated quadrupole moment Q of −543 mb (Stone, IAEA, INDC(NDS)-0833, 2021).", "The isomer shift is against InSb, from the density at the nucleus by a straight line that is fitted to the measured shifts of 16 sites. In our tests that line put InSb itself at +0.47 mm/s, and not at zero. How well it ranks similar crystals hasn't been tested.", "Spin–orbit coupling is left out, which can move the gradients at and beside Pt and Sb. In our tests it moved some heavy elements' by next to nothing, and Bi's in Bi₂Se₃ by over half."], "values": {"sites": {"Sb": {"isomer_shift_mm_per_s": -2.9, "quadrupole_coupling_mm_per_s": -6.79, "Vzz_1e21_V_per_m2": 15.5, "asymmetry": 0, "Vzz_axis": "along ⟨111⟩"}}}, "structure": {"cell": {"a": 8.32}, "sites": [["Pt", "12b", 0.3014, 0, 0.25], ["Sb", "8a", 0.0152, 0.0152, 0.0152], ["S", "8a", 0.2785, 0.2785, 0.2785]], "relaxed_in": "r²SCAN", "starting_structure": "a guess, made by putting other elements into another crystal's structure, and relaxing or resizing it with learned potentials"}, "ground_state": {"method": "r²SCAN", "program": "dft", "energy_above_hull_meV_per_atom": 158, "magnetic_order": "none"}, "notes_on_the_results": {"notes": ["By Löwdin's projections, Sb's valence shell holds 1.84 s and 3.03 p electrons, of which the p orbital along the axis of Vzz holds 0.96 electrons, and the two across it 1.03 each on average. These counts move charge from anions to cations, so they compare only between sites with like neighbours, and to about 0.03 electron. In our tests an imbalance of under 0.2 electron followed the gradient poorly. In a few test crystals an s electron was worth about −19 mm/s of shift, and a p electron +1."]}, "run_times": {"this_property": ["r²SCAN single point with electric field gradients (14 atoms, 9×9×9 k-mesh): 13 s on 16 vCPUs (Intel Xeon).", "r²SCAN single point with electric field gradients (14 atoms, 7×7×7 k-mesh): 24 s on 4 vCPUs (Intel Xeon).", "r²SCAN single point (14 atoms, 7×7×7 k-mesh): 62 s on 4 vCPUs (Intel Xeon).", "Together these used 9.2 vCPU-minutes."]}}